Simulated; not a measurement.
{"formula": "KAgBeCl4", "space_group": "P2_1/m", "property": "electric field gradients and quadrupole couplings", "method": {"name": "r²SCAN+rVV10", "program": "dft", "known_error": "In our tests on 74 crystals, 83 quadrupole couplings of various elements lay typically 10% from the measured ones, and within 25% four times in five, though small ones can be far off."}, "notes": ["The gradients are for atoms at rest. Vzz is the tensor's principal value of largest size. A coupling is the size of eQVzz/h, for the isotope's tabulated quadrupole moment Q (Stone, IAEA, INDC(NDS)-0833, 2021). A site's number counts its element's sites in the structure's order.", "The remaining notes are on the crystal's structure and ground state.", "r²SCAN+rVV10 puts Cu's and Ag's filled d levels too high, so such a compound's gap is typically 1 to 2 eV too narrow, and can close."], "caution": "Some of these results are doubtful; see the notes after them.", "values": {"sites": {"K": {"Vzz_1e21_V_per_m2": -0.92, "asymmetry": 0.36, "isotope": "39K", "quadrupole_coupling_size_MHz": 1.34, "highest_NQR_line_MHz": 0.682}, "Ag": {"Vzz_1e21_V_per_m2": -3.75, "asymmetry": 0.36}, "Be": {"Vzz_1e21_V_per_m2": -0.058, "asymmetry": 0.15, "isotope": "9Be", "quadrupole_coupling_size_MHz": 0.075, "highest_NQR_line_MHz": 0.037}, "Cl1": {"Vzz_1e21_V_per_m2": 7.78, "asymmetry": 0.2, "Vzz_axis": "towards a neighbouring Be", "isotope": "35Cl", "quadrupole_coupling_size_MHz": 15.4, "highest_NQR_line_MHz": 7.74}, "Cl2": {"Vzz_1e21_V_per_m2": 7.79, "asymmetry": 0.95, "Vzz_axis": "towards a neighbouring Be", "isotope": "35Cl", "quadrupole_coupling_size_MHz": 15.4, "highest_NQR_line_MHz": 8.78}, "Cl3": {"Vzz_1e21_V_per_m2": 5.09, "asymmetry": 0.2, "Vzz_axis": "towards a neighbouring Be", "isotope": "35Cl", "quadrupole_coupling_size_MHz": 10.0, "highest_NQR_line_MHz": 5.06}}}, "structure": {"cell": {"a": 6.2, "b": 6.68, "c": 8.131, "beta": 107.78}, "sites": [["K", "2e", 0.2282, 0.25, 0.429], ["Ag", "2e", 0.2806, 0.25, 0.9534], ["Be", "2e", 0.7089, 0.25, 0.8144], ["Cl", "2e", 0.8878, 0.25, 0.6428], ["Cl", "2e", 0.9157, 0.25, 0.0579], ["Cl", "4f", 0.502, 0.5088, 0.2286]], "relaxed_in": "r²SCAN+rVV10", "starting_structure": "a calculated one from the Alexandria database"}, "ground_state": {"method": "r²SCAN+rVV10", "program": "dft", "energy_above_hull_meV_per_atom": 12, "magnetic_order": "none"}, "notes_on_the_results": {"notes": ["By Löwdin's projections, Cl1's p orbital along the axis of Vzz holds 1.73 electrons, and the two across it 1.90 each on average; Cl2's p orbital along the axis of Vzz holds 1.73 electrons, and the two across it 1.89 each on average; Cl3's p orbital along the axis of Vzz holds 1.73 electrons, and the two across it 1.88 each on average. These counts move charge from anions to cations, so they compare only between sites with like neighbours, and to about 0.03 electron. In our tests an imbalance of under 0.2 electron followed the gradient poorly.", "Where the asymmetry is near 1, Vzz's sign and axis say little."]}, "run_times": {"this_property": ["r²SCAN+rVV10 single point with electric field gradients (14 atoms, 120 k-points): 9 s on 16 vCPUs (Intel Xeon).", "r²SCAN+rVV10 single point (14 atoms, 120 k-points): 14 s on 16 vCPUs (Intel Xeon).", "Together these used 6.1 vCPU-minutes."]}}